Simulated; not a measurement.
{"formula": "CaYCuTeSe2", "space_group": "Cmcm", "property": "point defect", "of": {"defect": "Mg on Y's site"}, "method": {"name": "HSE06 supercell at one k-point, with the atoms held where r²SCAN+rVV10 left them after a search in PBEsol, and corrected for its size", "program": "VASP 6.6.1, with our DFT code for the band gap and the permittivities, and pydefect 0.10.1 for the correction"}, "notes": ["Charges from +1 to −1 were calculated, in a supercell of 60 atoms whose images lie 11.1 Å apart. There, at one mean-value k-point, away from Γ, VASP relaxed eight defect structures with PBEsol, and then, with r²SCAN+rVV10, the best at each charge that the defect held. A relaxation stops, often at its first step in the second functional, once it is predicted to gain under 4 meV more in the first or 8 meV in the second, and that gain is counted. One that runs out of steps may have up to 50 meV left. The size correction (after Kumagai and Oba) uses a static permittivity of 13.1 to 17.3 by axis.", "Only the nearest neighbours are listed, so longer bonds may be left out.", "A shallow level's depth isn't the hybrid's own, since the model takes its mass and permittivity from the study in r²SCAN.", "The remaining notes are on the crystal's structure and ground state.", "r²SCAN+rVV10 puts Cu's and Ag's filled d levels too high, so such a compound's gap is typically 0.6 to 1.1 eV too narrow, and can close."], "caution": "Some of these results are doubtful; see the notes after them.", "values": {"host_band_gap_eV": 1.47, "stable_charges": [0, -1], "transition_levels": [{"charges": "0/-1", "above_valence_band_eV": 0.03, "below_conduction_band_eV": 1.44, "kind": "shallow acceptor"}]}, "structure": {"cell": {"a": 4.034, "b": 13.549, "c": 11.07}, "sites": [["Ca", "4c", 0, 0.2187, 0.25], ["Y", "4a", 0, 0, 0], ["Cu", "4c", 0, 0.5242, 0.25], ["Te", "4c", 0, 0.9013, 0.25], ["Se", "8f", 0, 0.3648, 0.5766]], "relaxed_in": "r²SCAN+rVV10", "starting_structure": "a calculated one from the Open Quantum Materials Database"}, "ground_state": {"method": "r²SCAN+rVV10", "program": "our DFT code", "energy_above_hull_meV_per_atom": 41, "magnetic_order": "none"}, "notes_on_the_results": {"notes": ["VASP then ran HSE06 on two of the defect's structures and on the perfect cell, with the atoms held. Those are the states that were stable in r²SCAN or might become so, and the hybrid hasn't tested any other charge. The valence-band top is the perfect cell's highest level, moved by r²SCAN's step from its k-point to the true top, and the gap of 1.5 eV is HSE06's by our DFT code. These values leave out spin–orbit coupling, which narrows the ground state's gap by 0.07 eV.", "As the Fermi level rises through the gap, the defect's charge goes from 0 to −1. (0/−1) is shallow: no deeper state of its hole was found, and a hydrogen-like model with a calculated band mass of 0.56 free-electron masses binds it by roughly 0.032 eV. No positive state was found to be stable in the gap.", "Counting from the valence-band top, the study from r²SCAN+rVV10's energies, in the same gap, has (0/−1) shallow, about 0.032 eV from the valence-band top by a hydrogen-like model.", "At a charge of −1, it has 4 Se at 2.80 Å, 2 Te at 3.00 Å and 4 Cu at 3.51 Å, where Y had 4 Se at 2.85 Å, 2 Te at 3.07 Å and 4 Cu at 3.44 Å.", "In HSE06 some of the charge is in a band at a charge of 0, so that state is left out.", "These further numbers aren't settled. A state at a charge of 0 isn't counted, since some of the charge is in a band. If it is counted, then by HSE06's own states, at 0 and −1, (0/−1) lies 0.11 eV inside the valence band. The energy of so spread a hole depends on the cell. At its one k-point, the perfect crystal's highest filled level lies 0.35 eV below the valence-band top, and the hole gains up to 0.09 eV by exchange with itself."], "on_the_method": {"known_error": "Only two deep acceptors' levels were checked, which were 0.06 and 0.13 eV deeper than measured."}}, "run_times": {"this_property": ["Our DFT code, r²SCAN single point, 2 runs (12 atoms): 12 s (40 k-points) and 36 s (144 k-points) on 4 vCPUs (AMD EPYC).", "Our DFT code, r²SCAN single point with band energies, 2 runs (12 atoms, 40 k-points): 16 s (bands at 4 k-points) and 27 s (bands at 52 k-points) on 4 vCPUs (AMD EPYC).", "Our DFT code, HSE06 single point with band energies (12 atoms, 81 k-points, bands at 1 k-point): 2.6 min on 16 vCPUs (AMD EPYC).", "Our DFT code, r²SCAN single point with band energies (12 atoms, 96 k-points, bands at 4 k-points): 21 s on 4 vCPUs (Intel Xeon).", "Our DFT code, r²SCAN DFPT Γ-point phonons, permittivity and Born charges with their ground state (12 atoms, 96 k-points, further k-points of its own for the field's response): 2.7 min on 16 vCPUs (Intel Xeon).", "pydefect, finite-size charge corrections, 9 runs: 2 s each on 4 vCPUs, summing to 18 s.", "Its runs, timed or not, include those on the perfect crystal, and the semilocal search for the defect's structures."]}}